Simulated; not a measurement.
{"property": "energy of a planar fault in a random alloy", "host": "Au", "host_structure": "fcc", "alloy": "Au(1−x)Sn(x) at x = 0.083", "fault": "intrinsic stacking fault on (1 1 1)", "series": ["The intrinsic stacking fault on (1 1 1) in fcc Au(1−x)Sn(x)", "The intrinsic stacking fault on (1 1 1) in fcc Au with a guest on a twelfth of the sites of Au"], "definition": "The energy is the excess over the same cell before it slips, for each unit of area. It's the mean over six planes, each slipped in turn, with no atoms changing places, and so with no segregation. The alloy is taken as random, in the host's structure, and needn't be stable so. A negative energy means that the faulted alloy lies below the perfect one.", "method": "r²SCAN, with plane waves and PAW, in a leaning periodic cell of 72 atoms with no vacuum, and one fault in its 14 Å. The cell is a special quasirandom one of our own making, with as many guests in each plane, annealed so that their pairs, and the changes in those on slipping, are near a random alloy's. Its volume and atoms were relaxed. After each slip the atoms and the cell's height relaxed again. The plane waves faded out smoothly about a cutoff of 420 eV, with Gaussian smearing of 0.2 eV, and energies are taken to zero width. It was relaxed on 3×3×2 k-points, and its energy is on 5×5×4. The DFT code's search for lower electronic states ran on each final structure, on the coarser mesh, and included magnetic ones. PBEsol and RPBE repeated every slip as single points on r²SCAN's structures, at 330 and 330 eV. The structures were scaled by 0.990 for PBEsol and 1.018 for RPBE, which brings the pure host to that functional's own volume. There is no spin–orbit coupling, and no vibration or temperature. r²SCAN took 3 such cells, from different seeds, and the energy is their mean. The other methods took the first alone, and add r²SCAN's change from that to the mean. The details below are the first's.", "known_errors": "The changes from the pure host missed their check against six measured alloys, of Cu, Ag, Ni and Ge. All fell, as measured, but five fell too far, and the median error was 91% (19 mJ/m²). In Cu that can take the energy below zero, where the measured ones stay positive. The one semiconductor was GeSi, whose measured change is within its own error. Real alloys needn't be random. Denser k-meshes moved three metallic alloys' energies by about 2 mJ/m² or less, which is up to a third of a small one. Six pure metals in this short cell were within 3 mJ/m² of their own records, which is 16% for Ag. Dilute cells from different seeds can be alike, and then understate the error. ", "fault_energy_mJ_per_m2": {"r2SCAN": -5.5, "PBEsol": -14.5, "RPBE": -6.1}, "agreement": "The methods agree on the sign. They span 9, or 103% of their mean size.", "by_cell_r2SCAN_mJ_per_m2": [-6.8, -2.9, -6.8], "by_slip_mJ_per_m2": {"r2SCAN": [-6.0, -25.4, 1.7, 10.4, -1.6, -20.2], "PBEsol": [-14.4, -37.6, -5.8, 4.8, -12.1, -29.5], "RPBE": [-4.7, -24.1, -1.7, 7.7, -1.0, -20.4]}, "standard_deviation_of_single_slips_r2SCAN_mJ_per_m2": 13.6, "at_the_fault_r2SCAN": {"on_the_coarser_mesh_mJ_per_m2": -2.3, "expansion_along_the_normal_ang": 0.04, "bonds_across_a_plane": {"Au–Au": {"count": 30.3, "mean_ang": 2.953}, "Au–Sn": {"count": 5.3, "mean_ang": 2.958}, "Sn–Sn": {"count": 0.3, "mean_ang": 3.236}}}, "before_the_slip_r2SCAN": {"a_ang": 4.16, "a_over_the_host's": 1.0086, "bonds_in_the_cell": {"Au–Au": {"count": 362.0, "mean_ang": 2.937}, "Au–Sn": {"count": 68.0, "mean_ang": 2.964}, "Sn–Sn": {"count": 2.0, "mean_ang": 3.144}}, "mean_bader_charges_e": {"Au": -0.08, "Sn": 0.83}, "cell_ang": [[8.825, -5.095, 0.0], [0.0, 10.19, 0.0], [0.0, 0.0, 14.411]], "atoms_ang": ["Au 1.448 0.833 1.218", "Au 2.930 3.406 1.207", "Sn 4.419 0.857 1.205", "Au 5.925 3.417 1.187", "Au 7.371 0.852 1.219", "Au 0.012 8.482 1.204", "Au 1.469 5.935 1.191", "Au 2.937 -1.712 1.187", "Au 4.427 5.946 1.189", "Au 5.908 -1.712 1.185", "Au 7.373 -4.247 1.197", "Au -0.002 3.386 1.200", "Au 2.921 1.681 3.616", "Au 4.435 4.239 3.568", "Au 5.903 1.715 3.623", "Au 7.375 4.243 3.585", "Au 0.006 6.776 3.583", "Au 1.452 -0.875 3.614", "Au 2.923 6.753 3.561", "Sn 4.411 -0.968 3.775", "Au 5.923 -3.423 3.571", "Au 7.370 -0.865 3.606", "Au 0.007 1.684 3.601", "Au 1.450 4.219 3.581", "Au -0.004 0.001 5.992", "Au 1.429 2.532 6.004", "Au 2.912 0.025 6.054", "Au 4.410 2.546 5.989", "Au 5.900 0.009 6.044", "Au 7.383 2.547 5.969", "Au -0.027 5.093 5.990", "Au 1.461 7.666 6.006", "Sn 2.922 5.089 5.976", "Au 4.414 -2.580 6.097", "Au 5.917 5.103 5.968", "Au 7.344 -2.556 6.004", "Au 1.412 0.832 8.406", "Au 2.905 3.355 8.396", "Au 4.385 0.831 8.411", "Sn 5.899 3.381 8.397", "Au 7.388 0.841 8.399", "Au 0.012 8.494 8.403", "Au 1.479 5.971 8.394", "Au 2.923 -1.670 8.440", "Au 4.422 5.995 8.438", "Au 5.887 -1.669 8.429", "Au 7.336 -4.231 8.410", "Au -0.038 3.387 8.388", "Au 2.905 1.632 10.787", "Au 4.425 4.328 10.748", "Au 5.901 1.678 10.777", "Au 7.377 4.265 10.826", "Au -0.003 6.809 10.818", "Au 1.446 -0.868 10.815", "Au 2.944 6.836 10.829", "Au 4.407 -0.854 10.815", "Au 5.906 -3.353 10.830", "Au 7.340 -0.846 10.817", "Au -0.013 1.683 10.812", "Sn 1.445 4.257 10.788", "Au 0.012 0.002 13.227", "Au 1.455 2.525 13.226", "Au 2.926 -0.020 13.200", "Sn 4.435 2.661 13.051", "Au 5.900 -0.006 13.200", "Au 7.389 2.557 13.204", "Au -0.015 5.100 13.246", "Au 1.465 7.650 13.224", "Au 2.924 5.137 13.231", "Au 4.420 -2.542 13.208", "Au 5.920 5.145 13.215", "Au 7.367 -2.542 13.218"]}, "run_times": ["r²SCAN relaxation of the perfect crystal, in the DFT code (1 atoms): 12 s on 8 vCPUs (AMD EPYC).", "r²SCAN relaxation and single point of the perfect alloy, in the DFT code, 3 runs (72 atoms): 1,211 to 1,550 s each on 16 vCPUs (AMD EPYC 9755).", "r²SCAN relaxation and single point of the alloy, slipped on one plane, in the DFT code, 18 runs (72 atoms): 626 to 2,298 s each on 16 vCPUs (AMD EPYC, Intel Xeon).", "PBEsol search for the perfect crystal's volume, in the DFT code (1 atoms): 5 s on 8 vCPUs (AMD EPYC).", "PBEsol single points on r²SCAN's structures, in the DFT code, 7 runs (72 atoms): 181 to 452 s each on 16 vCPUs (AMD EPYC, AMD EPYC 9755, Intel Xeon).", "RPBE search for the perfect crystal's volume, in the DFT code (1 atoms): 5 s on 8 vCPUs (AMD EPYC).", "RPBE single points on r²SCAN's structures, in the DFT code, 7 runs (72 atoms): 145 to 375 s each on 16 vCPUs (AMD EPYC, AMD EPYC 9R45, Intel Xeon)."]}